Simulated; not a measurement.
{"formula": "Cu2Al3", "space_group": "P-3m1", "property": "lattice thermal conductivity", "of": {"temperature_K": 300}, "method": {"name": "the phonons' Boltzmann equation with three-phonon, four-phonon and isotope scattering but none by electrons, and wave-like tunnelling between branches, on forces from r²SCAN", "program": "The DFT code, phono3py 4.13 and FourPhonon 1.3, with our own scripts for the force constants", "known_error": "In our test on six metals, against the lattice's part in published calculations that have the electrons' scattering, three came within 15% and three were about 2 to 4 times too high, and four carbides and nitrides that we checked for their high values were 4 to 9 times too high."}, "notes": ["The conductivity is a mean over directions, for the perfect lattice as it is at 0 K, whether or not that survives to this temperature.", "The force constants were fitted to the forces in 114 randomly displaced supercells, without the long-range forces of Born charges, which need a gap.", "In r²SCAN the crystal has no gap, or one of under 0.1 eV. Heat that electrons carry, which is most of a good metal's, is left out, and so is their scattering of phonons. In our test, InAs, InSb and black phosphorus, whose calculated gaps are under 0.1 eV, came within 13% of their measured conductivities. Cu, TiC and θ-TaN came within 15% of the lattice's part in published calculations that have that scattering, but W was 4 times as high. Al was about 2 to 3.5 times as high as published even without it. TiN, HfN, TaC and NbC, which were checked for their high values, were 4 to 9 times as high as published lattice parts.", "The strongest bonds set the cubic forces' share, which says little of a loosely held atom.", "The carriers' medians are weighted by the heat that each mode carries, and that of the free path needn't be the product of the other two. These medians follow whichever modes still carry the heat, so more scattering can raise them.", "Branches are counted from the lowest at each wavevector.", "The phonons' mesh has 2,475 wavevectors, and a listed mode's share of the heat is that of all its equivalent wavevectors together. The modes nearest Γ also stand for the longer waves that the mesh misses, so their shares, and those of the lowest frequencies, depend on the mesh.", "Tunnelling between branches is in the conductivity, and is left out of the shares of the heat and of the medians. Tunnelling isn't calculated again for any figure in grains, with one isotope or without four-phonon scattering.", "The grains' walls are taken to scatter every phonon.", "The heat capacity and the diffusivity too are the vibrations' alone.", "The supercells' electrons are smeared by 0.2 eV, which weakens any anomaly that comes from the Fermi surface.", "Wavevectors q are in the reciprocal axes of the conventional cell."], "values": {"conductivity_W_per_m_K": 7.2, "conductivity_by_axis_W_per_m_K": {"a": 6.9, "b": 6.9, "c": 7.8}, "isotopically_pure_conductivity_W_per_m_K": 7.2, "conductivity_in_100_nm_grains_W_per_m_K": 5.1, "lattice_thermal_diffusivity_mm2_per_s": 2.8, "isochoric_heat_capacity_MJ_per_m3_K": 2.57, "heat_carriers": {"median_free_path_nm": 26, "median_speed_km_per_s": 3.5, "median_lifetime_ps": 6.7, "percent_of_heat_capacity_that_carries_half_the_heat": 1.2}, "frequency_below_which_heat_is_carried_cm-1": {"50%": 81, "90%": 149}, "percent_of_heat_by_frequency_cm-1": {"0 to 20": 1, "20 to 40": 11, "40 to 60": 23, "60 to 80": 14, "80 to 100": 16, "100 to 120": 15, "120 to 140": 8, "140 to 160": 5, "160 to 180": 3, "over 180": 4}, "percent_of_heat_by_branch": {"1": 26, "2": 27, "3": 32, "4": 4, "5": 4, "6": 2, "7 to 15": 4}, "modes_that_carry_the_most_heat": [{"branch": 3, "at": "q = (1/15, 0, 0)", "equivalent_wavevectors": 6, "frequency_cm-1": 42, "speed_km_per_s": 6.8, "lifetime_ps": 42, "percent_of_heat": 6.8}, {"branch": 3, "at": "q = (0, 1/15, 1/11)", "equivalent_wavevectors": 6, "frequency_cm-1": 60, "speed_km_per_s": 6.5, "lifetime_ps": 21, "percent_of_heat": 2.8}, {"branch": 3, "at": "q = (1/15, 0, 1/11)", "equivalent_wavevectors": 6, "frequency_cm-1": 52, "speed_km_per_s": 6.2, "lifetime_ps": 23, "percent_of_heat": 2.7}, {"branch": 2, "at": "q = (1/15, 0, 0)", "equivalent_wavevectors": 6, "frequency_cm-1": 22, "speed_km_per_s": 3.7, "lifetime_ps": 54, "percent_of_heat": 2.6}, {"branch": 3, "at": "q = (0, 0, 1/11)", "equivalent_wavevectors": 2, "frequency_cm-1": 44, "speed_km_per_s": 7.1, "lifetime_ps": 32, "percent_of_heat": 2.1}, {"branch": 3, "at": "q = (1/15, 1/15, 1/11)", "equivalent_wavevectors": 12, "frequency_cm-1": 79, "speed_km_per_s": 6.0, "lifetime_ps": 11, "percent_of_heat": 1.9}, {"branch": 1, "at": "q = (1/15, 0, 1/11)", "equivalent_wavevectors": 6, "frequency_cm-1": 36, "speed_km_per_s": 4.0, "lifetime_ps": 35, "percent_of_heat": 1.7}, {"branch": 1, "at": "q = (1/15, 0, 0)", "equivalent_wavevectors": 6, "frequency_cm-1": 20, "speed_km_per_s": 3.5, "lifetime_ps": 33, "percent_of_heat": 1.4}], "heat_capacity_weighted_anharmonic_linewidth_percent_of_frequency": 2.2, "cubic_forces_at_classical_thermal_displacements_percent_of_harmonic": 19, "four_phonon_percent_of_heat_carrying_phonons_scattering": 8, "tunnelling_percent_of_conductivity": 3}, "structure": {"cell": {"a": 4.1, "c": 4.995}, "sites": [["Cu", "2d", "1/3", "2/3", 0.1602], ["Al", "1a", 0, 0, 0], ["Al", "2d", "1/3", "2/3", 0.6501]], "relaxed_in": "r²SCAN", "starting_structure": "a calculated one from the Materials Project"}, "ground_state": {"method": "r²SCAN", "program": "dft", "energy_above_hull_meV_per_atom": 29, "magnetic_order": "none"}, "notes_on_the_results": {"notes": ["The conductivity would be 9% higher without four-phonon scattering, and 1% lower in the relaxation-time approximation.", "Our own correction for the longest sound waves, which phono3py's mesh samples poorly, gives 10% of the conductivity.", "A separate calculation of its harmonic spectrum, by frozen waves, found no imaginary mode at its own wavevectors."]}, "run_times": {"this_property": ["Drawing of randomly displaced supercells: 1 s on 4 vCPUs (AMD EPYC).", "r²SCAN single point, 100 runs: from 7 s (20 atoms, 4×4×4 k-mesh) to 34 s (30 atoms, 120 k-points) on 16 vCPUs (AMD EPYC), summing to 20 min.", "r²SCAN single point, 18 runs (20 atoms, 48 k-points): 16 to 21 s each on 4 vCPUs (AMD EPYC), summing to 5.6 min.", "phono3py and FourPhonon, phonon Boltzmann transport with three-phonon scattering and randomly sampled four-phonon processes, after a fit of force constants to given forces (5 atoms, 2,475 three-phonon q-points): 3.6 min on 16 vCPUs (AMD EPYC).", "Together these used 6.6 vCPU-hours."]}}